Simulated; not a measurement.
{"formula": "CoNi3Pd4", "space_group": "C2/m", "property": "relaxed structure and formation energy", "method": {"name": "r²SCAN", "program": "dft", "known_error": "On magnetic metals in our tests, it missed measured formation enthalpies by 0.08 eV per atom and volumes by 2% on average. Its competing phases and elements may have used any of our builds. Put on one zero, their energies agreed within 0.13 meV per atom in nine of ten, but about one magnetic run in fifty ended in another state."}, "notes": ["A learned potential took the relaxation's first steps, and DFT finished it. No distortion of lower symmetry was looked for, except any that an order of spins or orbitals brings, so the crystal may be unstable against one.", "The hull is built from a list of measured and predicted phases of these elements, in the same method. Most of those were relaxed by a learned potential and then loosely by DFT, which in a few left the potential's cell as it was.", "In our tests the cohesive energies of 22 transition metals missed by 0.4 eV per atom on average, and a compound carries its elements' errors in proportion.", "The states at the Fermi level are averaged over about 0.1 eV.", "A label such as Ni1 counts that element's sites, in the structure's order.", "The formation energy is relative to ferromagnetic fcc Co (lower in r²SCAN than its usual form), ferromagnetic fcc Ni and fcc Pd (ferromagnetic in r²SCAN, unlike the real metal; the moments lower that metal by about 10 meV per Pd atom).", "Our list of phases has no other structure of this formula, so none was compared.", "r²SCAN puts the magnetic metals Cr, Fe and Co too low in energy beside many of their compounds, so one that has been made can seem unstable, most of all where that element is among its competing phases. In our tests, the formation energies of CoSb, Co₂P, Zr₂Co, HfCo₂, FeGe, FeSi and Cr₃Si lay about 0.1 to 0.2 eV per atom above measured ones, but those of Pt's alloys with Cr or Fe (CrPt₃, FePt, FePt₃ and Fe₃Pt) lay about as far below.", "r²SCAN can give a metal moments that are too large, or that the real one lacks, and can choose the wrong order."], "structure": {"cell": {"a": 8.031, "b": 3.85, "c": 7.702, "beta": 118.7}, "sites": [["Co", "2a", 0, 0, 0], ["Ni", "2c", 0, 0, 0.5], ["Ni", "4i", 0.5, 0, 0.7475], ["Pd", "4i", 0.2522, 0, 0.8764], ["Pd", "4i", 0.2479, 0, 0.3761]], "relaxed_in": "r²SCAN", "before_relaxation": {"source": "a calculated one from the Alexandria database", "space_group": "C2/m", "cell": {"a": 8.234, "b": 3.825, "c": 7.651, "beta": 117.72}, "sites": [["Co", "2a", 0, 0, 0], ["Ni", "2c", 0, 0, 0.5], ["Ni", "4i", 0.4991, 0, 0.7532], ["Pd", "4i", 0.2494, 0, 0.8749], ["Pd", "4i", 0.2512, 0, 0.3753]]}}, "values": {"formation_energy_eV_per_atom": 0.034, "energy_above_hull_meV_per_atom": 56, "cohesive_energy_eV_per_atom": 4.35, "band_gap_eV": 0.0, "states_at_fermi_level_per_eV_per_atom": 1.05, "unenhanced_sommerfeld_coefficient_mJ_per_K2_per_mol_of_atoms": 2.48, "density_g_per_cm3": 10.5, "volume_Å3_per_atom": 13.06, "magnetic_order": "ferromagnetic", "kind_of_order_is_decided_in_this_method": true, "net_moment_μB_per_formula_unit": 6.1, "dimensions_of_bonding": 3, "is_polar": false, "nearest_neighbours_Å": {"Ni–Pd": 2.59, "Co–Pd": 2.6}, "neighbours": {"Co": "8 Pd (4 at 2.60, 2 at 2.61 and 2 at 2.62 Å) and 4 Ni at 2.74 Å [cuboctahedron]", "Ni1": "8 Pd (2 at 2.59 and 6 at 2.62 Å) and 4 Ni at 2.71 Å [cuboctahedron]", "Ni2": "8 Pd at 2.59 to 2.62 Å, 2 Ni at 2.71 Å and 2 Co at 2.74 Å [cuboctahedron]", "Pd1": "3 Co (2 at 2.60 and 1 at 2.62 Å), 5 Ni (1 at 2.61 and 4 at 2.62 Å) and 4 Pd (2 at 2.72 and 2 at 2.74 Å) [cuboctahedron]", "Pd2": "7 Ni (2 at 2.59, 2 at 2.60 and 3 at 2.62 Å), 1 Co at 2.61 Å and 4 Pd (2 at 2.70 and 2 at 2.74 Å) [cuboctahedron]"}, "shortest_distances_of_other_pairs_Å": {"Co–Co": 3.85}, "lowest_mixture_of_other_formulas": [{"formula": "NiPd3", "space_group": "P4/mmm", "share_of_atoms": 0.667, "formation_energy_eV_per_atom": -0.023, "structure_is_by_analogy": true}, {"formula": "CoNi", "space_group": "Pmma", "share_of_atoms": 0.226, "formation_energy_eV_per_atom": -0.024, "structure_is_from": "our own calculations"}, {"formula": "CoNi8", "space_group": "I4/mmm", "share_of_atoms": 0.107, "formation_energy_eV_per_atom": -0.007, "structure_is_from": "Alexandria"}], "energy_above_that_mixture_meV_per_atom": 56}, "run_times": {"relaxation_and_ground_state": ["The learned potential PET-OMat, first guess at the structure, which DFT may not use (8 atoms): 7 s on 4 vCPUs (Intel Xeon).", "r²SCAN single point, 2 runs (8 atoms): 14 s (450 k-points, light settings) and 21 s (108 k-points, spin-polarised) on 4 vCPUs (AMD EPYC).", "r²SCAN single point, 18 runs (spin-polarised): from 11 s (8 atoms, 450 k-points, light settings) to 73 s (16 atoms, 240 k-points, light settings) on 16 vCPUs (AMD EPYC), summing to 8.6 min.", "r²SCAN relaxation, 3 runs (spin-polarised): from 34 s (16 atoms, 180 k-points, 7 steps) to 82 s (8 atoms, 400 k-points, 13 steps) on 16 vCPUs (AMD EPYC), summing to 2.6 min.", "r²SCAN single point with band energies, 2 runs (8 atoms, 882 k-points, bands at 318 k-points, spin-polarised): 48 to 58 s each on 16 vCPUs (AMD EPYC).", "Together these used 3.5 vCPU-hours."]}}